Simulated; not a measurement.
{"formula": "Sc4ZnGeC2", "space_group": "P-6m2", "property": "plasma frequency and Fermi velocity", "method": {"name": "r²SCAN", "program": "The DFT code and BoltzTraP2 26.3.1", "known_error": "In our tests on 28 metals, its plasma frequencies missed the measured ones by 13% in the median and were mostly too high, most of all in the magnets Fe and FeSn, at 1.7 and 2.6 times the measured."}, "notes": ["BoltzTraP2 interpolated the bands from 300 irreducible k-points. The sums over the Fermi surface are at 300 K, without spin–orbit coupling. The plasma frequency is Drude's, unscreened. All electrons are taken to have one mean free path λ, which isn't calculated. Correlations that make electrons heavier are left out.", "These are the figures of the magnetic order that is given, and can change much with that order.", "The remaining notes are on the crystal's structure and ground state.", "r²SCAN can give a metal moments that are too large, or that the real one lacks, and can choose the wrong order."], "caution": "The crystal's structure or ground state is in some doubt; see the notes after the results.", "values": {"plasma_frequency_eV": 3.84, "rms_fermi_velocity_1e5_m_per_s": 6.17, "resistivity_times_mean_free_path_1e-16_ohm_m2": 22.9, "lowest_plasma_frequency_eV": 0.7, "highest_plasma_frequency_eV": 4.68, "resistivity_times_mean_free_path_along_best_axis_1e-16_ohm_m2": 15.7, "resistivity_times_mean_free_path_along_worst_axis_1e-16_ohm_m2": 289, "spin_polarisation_of_current_percent": -11}, "structure": {"cell": {"a": 3.334, "c": 14.004}, "sites": [["Sc", "2g", 0, 0, 0.3428], ["Sc", "2h", "1/3", "2/3", 0.1673], ["Zn", "1a", 0, 0, 0], ["Ge", "1d", "1/3", "2/3", 0.5], ["C", "2i", "2/3", "1/3", 0.2526]], "relaxed_in": "r²SCAN", "starting_structure": "a calculated one from the Open Quantum Materials Database"}, "ground_state": {"method": "r²SCAN", "program": "dft", "energy_above_hull_meV_per_atom": 109, "magnetic_order": "ferromagnetic", "kind_of_order_is_decided_in_this_method": false}, "notes_on_the_results": {"notes": ["The plasma frequency is 4.68 eV in the ab plane and 0.70 along c, with a root mean square of 3.84.", "The resistivity times λ is 15.7 × 10⁻¹⁶ Ω m² in the ab plane and 289 along c, with a harmonic mean of 22.9.", "The mean plasma frequency is 2.56 eV for the majority spin and 2.86 eV for the minority spin, which add in squares. In these sums the two spins have 0.13 and 0.12 states per eV and atom, with root-mean-square velocities of 5.81 and 6.50 × 10⁵ m/s. With one relaxation time, the current's spin polarisation is 11%, in favour of the minority spin.", "The remaining notes are on the crystal's structure and ground state.", "The magnetic order is undecided, since the lowest states are too close to rank with confidence."]}, "run_times": {"this_property": ["r²SCAN single point with band energies, 5 runs (8 atoms, 900 k-points, spin-polarised): from 15 s (bands at 72 k-points) to 30 s (bands at 320 k-points) on 16 vCPUs (AMD EPYC), summing to 2.0 min.", "BoltzTraP2, band interpolation and Boltzmann transport, 3 runs (8 atoms, 9 bands): from 6 s (300 irreducible k-points) to 9 s (132 irreducible k-points) on 4 vCPUs (AMD EPYC), summing to 23 s.", "Together these used 34 vCPU-minutes."]}}